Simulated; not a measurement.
{"formula": "UPt2Ge2", "space_group": "P4/nmm", "property": "electric field gradients and quadrupole couplings", "method": {"name": "r²SCAN", "program": "dft", "known_error": "These runs use the DFT code's usual PAW data, as the ground state did."}, "notes": ["The gradients are for atoms at rest. Vzz is the tensor's principal value of largest size. A coupling is the size of eQVzz/h, for the isotope's tabulated quadrupole moment Q (Stone, IAEA, INDC(NDS)-0833, 2021). A site's number counts its element's sites in the structure's order.", "Spin–orbit coupling is left out, which can move the gradients at and beside U and Pt. In our tests it moved some heavy elements' by next to nothing, and Bi's in Bi₂Se₃ by over half.", "The gradients are those of the magnetic state, whose order, uneven filling of the orbitals or slight distortion can give a site a gradient or an asymmetry that the structure's symmetry forbids. Where it makes a site's atoms differ, the largest is given. An NQR line leaves out the hyperfine field of that order, which would split it.", "The remaining notes are on the crystal's structure and ground state.", "A partly filled 5f shell has several states in r²SCAN, and a calculation can end in one that is up to 0.1 eV per atom above the lowest, with another gap and another ranking of the magnetic orders. In our tests, r²SCAN's volumes for metals with moments on uranium ran from 4% too small to 7% too large.", "DFT can miss strong correlation in the 5f bands of uranium, so the real states at the Fermi level may be quite different.", "r²SCAN can give a metal moments that are too large, or that the real one lacks, and can choose the wrong order."], "caution": "Some of these results are doubtful; see the notes after them.", "structure": {"origin_choice": 2, "cell": {"a": 4.388, "c": 9.754}, "sites": [["U", "2c", 0.25, 0.25, 0.2507], ["Pt", "2a", 0.75, 0.25, 0], ["Pt", "2c", 0.25, 0.25, 0.6202], ["Ge", "2b", 0.75, 0.25, 0.5], ["Ge", "2c", 0.25, 0.25, 0.8694]], "relaxed_in": "r²SCAN", "starting_structure": "a calculated one from the Materials Project"}, "values": {"sites": {"U": {"Vzz_1e21_V_per_m2": null}, "Pt1": {"Vzz_1e21_V_per_m2": -7.99, "asymmetry": 0.16, "Vzz_axis": "along c"}, "Pt2": {"Vzz_1e21_V_per_m2": -3.1, "asymmetry": 0.19, "Vzz_axis": "along c (towards a neighbouring Ge)"}, "Ge1": {"Vzz_1e21_V_per_m2": -5.95, "asymmetry": 0.09, "isotope": "73Ge", "quadrupole_coupling_size_MHz": 28.2, "highest_NQR_line_MHz": 4.69}, "Ge2": {"Vzz_1e21_V_per_m2": -0.94, "asymmetry": 1.0, "isotope": "73Ge", "quadrupole_coupling_size_MHz": 4.45, "highest_NQR_line_MHz": 0.678}}}, "ground_state": {"method": "r²SCAN", "program": "dft", "energy_above_hull_meV_per_atom": 12, "magnetic_order": "antiferromagnetic"}, "notes_on_the_results": {"notes": ["In 10²¹ V/m², Vzz comes out as −1.34 (asymmetry 0.64) at U. That isn't given as a value, since the f shell may be partly filled, and this calculation can't be relied on for which of its orbitals are filled.", "At Pt1, a coarser mesh of k-points changes the gradient by 6%.", "By Löwdin's projections in the DFT code, Pt1's d orbitals hold 8.97 electrons, and dxy + dx²−y² − (dxz + dyz)/2 − dz² is +0.03, with z along the axis of Vzz; Pt2's d orbitals hold 8.89 electrons, and dxy + dx²−y² − (dxz + dyz)/2 − dz² is −0.07, with z along the axis of Vzz. These counts move charge from anions to cations, so they compare only between sites with like neighbours, and to about 0.03 electron. A positive imbalance makes Vzz more positive, but uneven p orbitals, which aren't counted, often outweigh it.", "The gradient at Pt1 and Pt2 is what is left of large parts that cancel.", "At Ge1 and Ge2, a coarser mesh of k-points may change the gradient by up to a quarter, or by 0.04 × 10²¹ V/m² where it is small.", "We haven't compared a gradient at Pt1 and Pt2 with measurement, so the known error doesn't cover it.", "Where the asymmetry is near 1, Vzz's sign and axis say little.", "The remaining notes are on the crystal's structure and ground state.", "The crystal lies 12 meV per atom above another structure of this formula, one from our own calculations in space group P2_1/c.", "The ground state's moments on uranium are the spins alone, without the orbital moments that spin–orbit coupling brings. The real moments on uranium, and their order, may be quite different, and in many such metals they vanish.", "In its magnetic order, a distortion strains the crystal by up to 0.5%, which is averaged out in the structure that is given."]}, "run_times": {"this_property": ["r²SCAN single point with electric field gradients (20 atoms, 480 k-points, spin-polarised): 2.0 min on 16 vCPUs (Intel Xeon).", "r²SCAN single point with electric field gradients on a coarser k-mesh as a check (20 atoms, 240 k-points, spin-polarised): 2.9 min on 16 vCPUs (Intel Xeon).", "r²SCAN single point (20 atoms, 240 k-points, spin-polarised): 68 s on 16 vCPUs (AMD EPYC).", "Together these used 96 vCPU-minutes."]}}